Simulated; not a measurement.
{"formula": "SrNiAgGe", "space_group": "P4/nmm", "property": "relaxed structure and formation energy", "method": {"name": "r²SCAN", "program": "dft", "known_error": "On alloys and other crystals with few anions or none in our tests, it missed measured formation enthalpies by 0.05 eV per atom and volumes by 1.5% on average. Its competing phases and elements may have used any of our builds. Put on one zero, their energies agreed within 0.13 meV per atom in nine of ten, but about one magnetic run in fifty ended in another state."}, "notes": ["A learned potential took the relaxation's first steps, and DFT finished it. No distortion of lower symmetry was looked for, except any that an order of spins or orbitals brings, so the crystal may be unstable against one.", "The hull is built from a list of measured and predicted phases of these elements, in the same method. Most of those were relaxed by a learned potential and then loosely by DFT, which in a few left the potential's cell as it was.", "In our tests the cohesive energies of 22 transition metals missed by 0.4 eV per atom on average, and a compound carries its elements' errors in proportion.", "The states at the Fermi level are averaged over about 0.1 eV.", "The formation energy is relative to fcc Sr (ferromagnetic in r²SCAN, unlike the real metal; the moments lower that metal by about 8 meV per Sr atom), ferromagnetic fcc Ni, fcc Ag and diamond Ge.", "Our list of phases has no other structure of this formula, so none was compared."], "structure": {"origin_choice": 2, "cell": {"a": 4.001, "c": 10.931}, "sites": [["Sr", "2c", 0.25, 0.25, 0.2502], ["Ni", "2a", 0.75, 0.25, 0], ["Ag", "2b", 0.75, 0.25, 0.5], ["Ge", "2c", 0.25, 0.25, 0.8904]], "relaxed_in": "r²SCAN", "before_relaxation": {"source": "a calculated one from the Alexandria database", "space_group": "P4/nmm", "origin_choice": 2, "cell": {"a": 4.072, "c": 10.875}, "sites": [["Sr", "2c", 0.25, 0.25, 0.2474], ["Ni", "2a", 0.75, 0.25, 0], ["Ag", "2b", 0.75, 0.25, 0.5], ["Ge", "2c", 0.25, 0.25, 0.8895]]}}, "values": {"formation_energy_eV_per_atom": -0.344, "energy_above_hull_meV_per_atom": 89, "cohesive_energy_eV_per_atom": 3.64, "band_gap_eV": 0.0, "states_at_fermi_level_per_eV_per_atom": 0.7, "unenhanced_sommerfeld_coefficient_mJ_per_K2_per_mol_of_atoms": 1.65, "density_g_per_cm3": 6.2, "volume_Å3_per_atom": 21.87, "magnetic_order": "none", "dimensions_of_bonding": 3, "is_polar": false, "nearest_neighbours_Å": {"Ni–Ge": 2.33, "Ag–Ag": 2.83, "Sr–Ge": 3.22}, "neighbours": {"Sr": "4 Ge at 3.22 Å, 4 Ag at 3.38 Å and 4 Ni at 3.39 Å", "Ni": "4 Ge at 2.33 Å, 4 Ni at 2.83 Å and 4 Sr at 3.39 Å", "Ag": "4 Ag at 2.83 Å and 4 Sr at 3.38 Å", "Ge": "4 Ni at 2.33 Å and 4 Sr at 3.22 Å"}, "shortest_distances_of_other_pairs_Å": {"Ge–Ge": 3.71}, "lowest_mixture_of_other_formulas": [{"formula": "SrNi2Ge2", "space_group": "I4/mmm", "share_of_atoms": 0.625, "formation_energy_eV_per_atom": -0.521, "structure_is_from": "the Materials Project"}, {"formula": "SrAg2", "space_group": "Imma", "share_of_atoms": 0.375, "formation_energy_eV_per_atom": -0.287, "structure_is_from": "the Materials Project"}], "energy_above_that_mixture_meV_per_atom": 89}, "notes_on_the_results": {"notes": ["No lower state came from starting with parallel or opposed spins."]}, "run_times": {"relaxation_and_ground_state": ["The learned potential PET-OMat, first guess at the structure, which DFT may not use (8 atoms): 9 s on 4 vCPUs (AMD EPYC).", "r²SCAN single point, 10 runs: from 8 s (8 atoms, 196 k-points, light settings) to 57 s (16 atoms, 98 k-points, spin-polarised, light settings) on 4 vCPUs (Intel Xeon), summing to 3.4 min.", "r²SCAN single point, 2 runs (16 atoms, spin-polarised, light settings): 10 s (100 k-points) and 41 s (128 k-points) on 16 vCPUs.", "r²SCAN relaxation (8 atoms, 256 k-points, 5 steps): 26 s on 4 vCPUs (Intel Xeon).", "r²SCAN single point with band energies (8 atoms, 256 k-points, bands at 126 k-points): 22 s on 4 vCPUs (Intel Xeon).", "Together these used 31 vCPU-minutes."]}}